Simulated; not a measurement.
{"formula": "LiZn(SO4)F", "space_group": "Pnma", "property": "dielectric response", "method": {"name": "r²SCAN perturbation theory, at 0 K", "program": "dft", "known_error": "In our tests against measurements, in r²SCAN, electronic permittivities of main-group and closed-shell compounds were typically 4% too high (65 crystals), and static ones under 20 were 4% off (85, mostly measured at room temperature)."}, "notes": ["The indices and the reflectance, at normal incidence, hold well below the gap and above the vibrations, and the polarisability is by Clausius and Mossotti's relation. A single permittivity is a mean over directions, and the single index and the reflectance follow from the mean electronic permittivity. The principal indices are listed lowest first, and the birefringence is their spread.", "Tensors have x along a and y in the plane of a and b, and a Born tensor is that of the atom at its site's listed position, with a row for each direction of the field. An element's sites are numbered in the structure's order.", "The listed frequencies are harmonic, at Γ and transverse, with each degenerate set given once. Stability away from Γ wasn't calculated.", "The remaining notes are on the crystal's structure and ground state.", "The gap in r²SCAN is typically 20 to 30% too narrow, by our tests."], "structure": {"cell": {"a": 7.374, "b": 6.298, "c": 7.459}, "sites": [["Li", "4a", 0, 0, 0], ["Zn", "4c", 0.1378, 0.25, 0.2926], ["S", "4c", 0.3663, 0.25, 0.8556], ["O", "4c", 0.0326, 0.25, 0.5367], ["O", "4c", 0.2029, 0.25, 0.9696], ["O", "8d", 0.1348, 0.5618, 0.2355], ["F", "4c", 0.3984, 0.25, 0.3612]], "relaxed_in": "r²SCAN", "starting_structure": "a calculated one from the Materials Project"}, "values": {"static_permittivity": 8.14, "electronic_permittivity": 2.59, "ionic_permittivity": 5.54, "refractive_index": 1.61, "principal_refractive_indices": [1.593, 1.601, 1.635], "birefringence": 0.042, "reflectance_below_the_gap": 0.055, "electronic_polarisability_Å3_per_formula_unit": 7.17, "static_permittivity_tensor": [[8.61, 0, 0], [0, 8.28, 0], [0, 0, 7.52]], "electronic_permittivity_tensor": [[2.54, 0, 0], [0, 2.67, 0], [0, 0, 2.56]], "born_charges_e": [{"site": "Li", "mean": 1.19, "tensor": [[1.16, 0.12, -0.02], [-0.01, 1.13, -0.11], [0.09, -0.04, 1.28]]}, {"site": "Zn", "mean": 2.41, "tensor": [[2.34, 0, -0.23], [0, 2.62, 0], [-0.09, 0, 2.26]]}, {"site": "S", "mean": 3.67, "tensor": [[3.68, 0, -0.04], [0, 3.81, 0], [-0.01, 0, 3.52]]}, {"site": "O1", "mean": -1.44, "tensor": [[-1.8, 0, 0.77], [0, -0.93, 0], [0.76, 0, -1.6]]}, {"site": "O2", "mean": -1.49, "tensor": [[-1.87, 0, 0.68], [0, -1.02, 0], [0.66, 0, -1.59]]}, {"site": "O3", "mean": -1.57, "tensor": [[-0.96, -0.01, -0.04], [-0.02, -2.31, -0.68], [-0.08, -0.63, -1.43]]}, {"site": "F", "mean": -1.2, "tensor": [[-1.6, 0, 0], [0, -0.99, 0], [0.16, 0, -1.0]]}], "infrared_active_frequencies_cm-1": [56, 100, 127, 131, 141, 163, 177, 179, 190, 208, 230, 243, 245, 255, 274, 283, 285, 362, 365, 370, 381, 407, 407, 415, 416, 449, 492, 504, 605, 614, 631, 649, 654, 1014, 1020, 1089, 1117, 1146, 1184, 1201], "permittivity_that_each_adds": [0.09, 0.3, 0.05, 0.29, 0.94, 0.23, 0.22, 0.02, 0.03, 0.04, 0.0, 0.26, 0.08, 0.24, 0.73, 0.48, 0.36, 0.12, 0.18, 0.02, 0.01, 0.0, 0.24, 0.0, 0.0, 0.1, 0.0, 0.0, 0.03, 0.02, 0.0, 0.03, 0.0, 0.0, 0.0, 0.17, 0.09, 0.1, 0.02, 0.03], "other_optical_frequencies_cm-1": [69, 77, 94, 102, 102, 103, 110, 122, 128, 140, 151, 152, 165, 176, 178, 189, 190, 206, 227, 237, 239, 240, 255, 264, 271, 284, 359, 361, 364, 384, 401, 401, 425, 435, 440, 475, 484, 605, 606, 608, 609, 629, 648, 654, 1016, 1024, 1083, 1085, 1088, 1101, 1159, 1164, 1186], "highest_polar_longitudinal_frequency_cm-1": 1248}, "ground_state": {"method": "r²SCAN", "program": "dft", "energy_above_hull_meV_per_atom": 0, "magnetic_order": "none"}, "notes_on_the_results": {"notes": ["Of the 5.54 that the ions add to the mean permittivity, 0.94 comes from the vibration at 141 cm⁻¹ (kinetic energy 49% Zn, 38% O and 12% S), 0.73 from that at 274 cm⁻¹ (81% Li and 13% F) and 0.48 from that at 283 cm⁻¹ (84% Li). The lowest vibration that adds 0.1 or more is at 100 cm⁻¹ (45% O and 40% Zn), and adds 0.30. The polar vibrations' mean frequency, weighted by what each adds and taken over inverse squares, is 190 cm⁻¹. That leaves out those under 100 cm⁻¹, which together add only 0.09.", "The lowest optical vibration's kinetic energy is 60% Zn, 23% O and 10% S, and the highest one's 59% O and 40% S.", "The structure's symmetry forbids piezoelectricity."]}, "run_times": {"this_property": ["r²SCAN DFPT Γ-point phonons, permittivity and Born charges with their ground state (32 atoms, 36 k-points, further k-points of its own for the field's response): 76 s on 16 vCPUs (AMD EPYC)."]}}